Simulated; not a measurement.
{"formula": "CaLaRu2Si2", "space_group": "P4mm", "property": "relaxed structure and formation energy", "method": {"name": "r²SCAN", "program": "dft", "known_error": "On alloys and other crystals with few anions or none in our tests, it missed measured formation enthalpies by 0.05 eV per atom and volumes by 1.5% on average. Its competing phases and elements may have used any of our builds. Put on one zero, their energies agreed within 0.13 meV per atom in nine of ten, but about one magnetic run in fifty ended in another state."}, "notes": ["A learned potential took the relaxation's first steps, and DFT finished it. No distortion of lower symmetry was looked for, except any that an order of spins or orbitals brings, so the crystal may be unstable against one.", "The hull is built from a list of measured and predicted phases of these elements, in the same method. Most of those were relaxed by a learned potential and then loosely by DFT, which in a few left the potential's cell as it was.", "In our tests the cohesive energies of 22 transition metals missed by 0.4 eV per atom on average, and a compound carries its elements' errors in proportion.", "The states at the Fermi level are averaged over about 0.1 eV.", "A label such as Si1 counts that element's sites, in the structure's order.", "Our list of phases has no other structure of this formula, so none was compared."], "structure": {"cell": {"a": 4.263, "c": 6.852}, "sites": [["Ca", "1a", 0, 0, 0], ["La", "1b", 0.5, 0.5, 0.3644], ["Ru", "2c", 0.5, 0, 0.6888], ["Si", "1a", 0, 0, 0.5209], ["Si", "1b", 0.5, 0.5, 0.8521]], "relaxed_in": "r²SCAN", "before_relaxation": {"source": "a calculated one from the Open Quantum Materials Database", "space_group": "P4mm", "cell": {"a": 4.283, "c": 6.788}, "sites": [["Ca", "1a", 0, 0, 0], ["La", "1b", 0.5, 0.5, 0.355], ["Ru", "2c", 0.5, 0, 0.6826], ["Si", "1a", 0, 0, 0.5099], ["Si", "1b", 0.5, 0.5, 0.8503]]}}, "values": {"formation_energy_eV_per_atom": -0.786, "energy_above_hull_meV_per_atom": 1, "cohesive_energy_eV_per_atom": 5.44, "band_gap_eV": 0.0, "states_at_fermi_level_per_eV_per_atom": 0.58, "unenhanced_sommerfeld_coefficient_mJ_per_K2_per_mol_of_atoms": 1.36, "density_g_per_cm3": 5.83, "volume_Å3_per_atom": 20.75, "magnetic_order": "none", "dimensions_of_bonding": 3, "is_polar": true, "nearest_neighbours_Å": {"Ru–Si": 2.41, "Ca–Ru": 3.01, "La–Ru": 3.08}, "neighbours": {"Ca": "4 Ru at 3.01 Å, 6 Si (4 at 3.18, 1 at 3.28 and 1 at 3.57 Å) and 4 La at 3.91 Å", "La": "4 Ru at 3.08 Å, 6 Si (4 at 3.20, 1 at 3.34 and 1 at 3.51 Å) and 4 Ca at 3.91 Å", "Ru": "4 Si (2 at 2.41 and 2 at 2.42 Å), 4 Ru at 3.01 Å, 2 Ca at 3.01 Å and 2 La at 3.08 Å", "Si1": "4 Ru at 2.42 Å, 4 La at 3.20 Å and 2 Ca at 3.28 and 3.57 Å", "Si2": "4 Ru at 2.41 Å, 4 Ca at 3.18 Å and 2 La at 3.34 and 3.51 Å"}, "shortest_distances_of_other_pairs_Å": {"Si–Si": 3.77}, "lowest_mixture_of_other_formulas": [{"formula": "LaRu2Si2", "space_group": "I4/mmm", "share_of_atoms": 0.833, "formation_energy_eV_per_atom": -0.944, "structure_is_from": "the Materials Project"}, {"formula": "Ca", "share_of_atoms": 0.167}], "energy_above_that_mixture_meV_per_atom": 1}, "notes_on_the_results": {"notes": ["The formation energy is relative to fcc Ca, double hcp La, hcp Ru and diamond Si.", "No lower state came from starting with parallel spins."]}, "run_times": {"relaxation_and_ground_state": ["The learned potential PET-MAD, first guess at the structure, which DFT may not use (6 atoms): 11 s on 4 vCPUs (AMD EPYC).", "r²SCAN single point, 5 runs (6 atoms): from 9 s (256 k-points, light settings) to 17 s (256 k-points, spin-polarised, light settings) on 4 vCPUs (AMD EPYC), summing to 67 s.", "r²SCAN relaxation (6 atoms, 294 k-points, 6 steps): 12 s on 4 vCPUs (AMD EPYC).", "r²SCAN single point with band energies (6 atoms, 384 k-points, bands at 179 k-points): 13 s on 4 vCPUs (AMD EPYC).", "Together these used 6.9 vCPU-minutes."]}}